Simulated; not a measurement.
{"formula": "Mn2P2O7", "space_group": "C2/m", "property": "the electronic and static permittivities, Born charges and optical vibrations at Γ", "method": {"name": "the dielectric response, starting from the crystal as relaxed in r²SCAN0", "program": "our DFT code", "run_in": "r²SCAN, with HSE06's ε∞", "as_run": ["A magnet's response isn't set up here in r²SCAN0, so the crystal was relaxed again in r²SCAN. Its cell is then 1.0% larger, and its gap on the k-mesh is 3.59 eV."], "in_general": "Perturbation theory gives the electronic permittivity and, except in most magnets, the Born charges. Where it can't take the ground state's functional, another stands in. Harmonic vibrations give the ions' part. Against measurements, r²SCAN's electronic permittivity was typically 5% off (HSE06's 2%), at worst 31% high or 66% low, and the top frequency 3%. Across 120 crystals, r²SCAN's static permittivity was typically 4% off below 20, and 21% above. Our DFT code gives the electrons' response and force constants. A repeat uses VASP. Our own scripts take slopes where runs give only forces or Berry phases, impose symmetry and sum rules, find the modes, and apply Gonze and Lee's formulas.", "caveats": ["Our DFT code calculated the vibrations at Γ and the Born charges in r²SCAN, from the forces and the Berry phases with atoms moved, for the relaxed crystal, in its magnetic order. Perturbation theory here doesn't take that functional with spin, so the electronic permittivity is HSE06's, on the same structure. In our tests HSE06's electronic permittivity was 5% below the measured one in MnO, and 7 to 25% below PBEsol+U's in four oxides."]}, "notes": ["A magnet's response isn't set up here in r²SCAN0, so the crystal was relaxed again in r²SCAN. Its cell is then 1.0% larger, and its gap on the k-mesh is 3.59 eV.", "Our DFT code calculated the vibrations at Γ and the Born charges in r²SCAN, from the forces and the Berry phases with atoms moved, for the relaxed crystal, in its magnetic order. Perturbation theory here doesn't take that functional with spin, so the electronic permittivity is HSE06's, on the same structure. In our tests HSE06's electronic permittivity was 5% below the measured one in MnO, and 7 to 25% below PBEsol+U's in four oxides."], "values": {"electronic_permittivity": "2.91 (in HSE06, on the structure from r²SCAN)", "static_permittivity": 9.4, "refractive_index": "1.705 (in HSE06, on the structure from r²SCAN)", "birefringence": "0.025 (in HSE06, on the structure from r²SCAN)", "lowest_optical_vibration_at_Γ_in_cm⁻¹": "91 (in r²SCAN)", "highest_vibration_at_Γ_without_the_longitudinal_shift_in_cm⁻¹": "1102 (in r²SCAN)", "highest_vibration_at_Γ_with_the_longitudinal_shift_in_cm⁻¹": 1218}, "structure": {"cell": {"a": 6.596, "b": 8.548, "c": 4.534, "beta": 102.57}, "sites": [["Mn", "4g", 0, 0.3093, 0], ["P", "4i", 0.2165, 0, 0.4086], ["O", "2c", 0, 0, 0.5], ["O", "4i", 0.373, 0, 0.7063], ["O", "8j", 0.2257, 0.1468, 0.2256]], "relaxed_in": "r²SCAN0", "starting_structure": "a calculated one from the Materials Project"}, "notes_on_the_results": {"notes": ["Electronic permittivity ε∞, with the ions held: 2.91 along b, and from 2.86 to 2.95 in the plane of a and c, with a mean of 2.91. Well below the gap and above the vibrations, the mean gives a refractive index of 1.705, and the birefringence is 0.025.", "Born charges in e, as means over directions: Mn +2.50, P +3.96, O1 −2.11 (principal values −4.33, −1.03 and −0.96), O2 −1.84 (principal values −2.75, −1.53 and −1.23), O3 −1.78 (principal values −2.65, −1.58 and −1.11).", "Static permittivity, with the ions free and the cell held: 7.64 along b, and from 7.72 to 12.7 in the plane of a and c, with a mean of 9.35. Of the 6.44 that the ions add to the mean, 2.43 comes from the vibration at 148 cm⁻¹ (kinetic energy 61% Mn, 28% O and 11% P), 0.97 from that at 249 cm⁻¹ (53% Mn and 38% O) and 0.56 from that at 297 cm⁻¹ (50% O and 40% Mn). The lowest vibration that adds 0.1 or more is at 91 cm⁻¹ (89% O), and adds 0.41. The polar vibrations' mean frequency, weighted by what each adds and taken over inverse squares, is 176 cm⁻¹.", "Optical vibrations at Γ, without the longitudinal shift, run from 91 to 1102 cm⁻¹, and number 30. The lowest one's kinetic energy is 89% O, and the highest one's 92% O. With the field that a long polar wave brings, the highest frequency in any direction is 1218 cm⁻¹, and that vibration's kinetic energy is 58% O and 41% P.", "For comparison, the crystal was relaxed again and calculated wholly in PBEsol, with a U of 3.9 eV on Mn. Its volume there is 1.0% larger. That gives a mean electronic permittivity of 3.17 and a static one of 9.79, with the lowest vibration at 88 cm⁻¹."]}, "run_times": {"this_calculation": ["Our DFT code, r²SCAN single point (22 atoms, 40 k-points, spin-polarised): 10 s on 4 vCPUs (Intel Xeon).", "Our DFT code, r²SCAN single point (22 atoms, 144 k-points, spin-polarised): 17 s on 16 vCPUs (Intel Xeon).", "Our DFT code, r²SCAN relaxation (22 atoms, 40 k-points, spin-polarised, 6 steps): 22 s on 16 vCPUs (Intel Xeon).", "Our DFT code, r²SCAN single point with band energies, 2 runs (22 atoms, 144 k-points, spin-polarised): 16 s (bands at 101 k-points) and 19 s (bands at 38 k-points) on 16 vCPUs.", "Our DFT code, r²SCAN finite-difference Γ-point phonons with their ground state (22 atoms, 40 k-points, spin-polarised): 10 min on 16 vCPUs (Intel Xeon).", "Our DFT code, r²SCAN single point with Berry-phase polarisation, 20 runs (22 atoms, 60 k-points, spin-polarised): 43 s to 2.3 min each on 16 vCPUs, summing to 27 min.", "Our DFT code, HSE06 single point (22 atoms, 12 k-points, spin-polarised): 42 s on 16 vCPUs (Intel Xeon).", "Our DFT code, HSE06 DFPT permittivity and Born charges with their ground state (22 atoms, 12 k-points, spin-polarised): 9.0 min on 16 vCPUs (Intel Xeon).", "Our DFT code, PBEsol+U single point (22 atoms, 40 k-points, spin-polarised): 9 s on 4 vCPUs (Intel Xeon).", "Our DFT code, PBEsol+U single point (22 atoms, 144 k-points, spin-polarised): 18 s on 16 vCPUs (Intel Xeon).", "Our DFT code, PBEsol+U relaxation (22 atoms, 40 k-points, spin-polarised, 6 steps): 12 s on 16 vCPUs (Intel Xeon).", "Our DFT code, PBEsol+U single point with band energies, 3 runs (22 atoms, 144 k-points, spin-polarised): from 7 s (bands at 10 k-points) to 17 s (bands at 100 k-points) on 16 vCPUs (AMD EPYC), summing to 34 s.", "Our DFT code, PBEsol+U DFPT Γ-point phonons, permittivity and Born charges with their ground state (22 atoms, 40 k-points, spin-polarised): 6.3 min on 16 vCPUs (AMD EPYC).", "Together these used 15 vCPU-hours."]}}